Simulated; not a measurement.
{"subject": "A step of wet etching: the Si–H bond of SiH(CH₃)₂–H, attacked in water by peracetic acid, as an oxidant, with 3 further water molecules", "context": "The cluster is a free molecule that stands for one site of hydrogen-rich SiC or SiCO, with no lattice to hold it. The etchant is met in mixtures of HF, H₂O₂ and acetic acid. Clusters and etchants are crossed systematically, so this needn't be a workable etch, and one step's rate isn't a film's etch rate.", "cluster_smiles": "C[SiH:1](C)[H:2]", "etchant_smiles": "[OH:3][O:4]C(C)=O", "numbered_atoms": "1 is the centre, 2 leaves it, and 3 or an atom like it attacks, and parts from 4. Protons on N, O, S and halogens are free to move, so the names are of the starting forms.", "total_charge": 0, "method": {"search": "A learned potential (OrbMol-v2), with a correction for the solvent that we fitted to DFT, searched at random for the complexes, intermediates and saddles, with protons passing directly or by way of the other molecules. It kept only paths on which the named etchant breaks the named bond, though a water may bind the centre too, and which leave the cluster's other bonds whole. So an attack by another of the molecules, on another bond or on a capping group may be faster. Most of that search ran on a quicker network that we taught to copy the potential, which then refined the lowest. A further search sought only a 1,2-shift, in which the oxidant's O binds one end of the bond, and the other end moves on to it as the oxidant splits. All structures are closed shells, so no path by way of radicals, or of the solid's own electrons and holes, was searched.", "structures_and_vibrations": "B3LYP-D4 in PySCF, in a C-PCM continuum of water with SMD's radii (but at least 2 Å for metals), then converged the lowest candidates, followed each saddle downhill to both its ends by relaxations in short steps, and gave the vibrations, by differences of its forces. Its basis is def2-SVP on H to F, and def2-TZVP on heavier atoms without the main groups' f functions, with diffuse functions on N, chalcogens and halogens. Every structure, vibration and energy here is from DFT or beyond. ", "energies": "Final energies are single points by PySCF, in the def2-TZVPD basis with density fitting, in SMD's continuum of water at 25 °C, with SMD18's radii for Br and I and at least 2 Å for each metal. Elements past Kr have def2's scalar-relativistic core potentials, and there is no other relativity, no spin–orbit coupling and no counterpoise correction. The second continuum is C-PCM, with 1.2 times the van der Waals radii (1.32 Å for H, and at least 2.4 Å for metals) and no surface tensions. The values in a vacuum are on the same structures. There most ions with two or more negative charges don't bind their last electrons, which only the basis holds in. CCSD(T) is a composite estimate of its basis limit in a vacuum, with ωB97M-V's solvation energy added: Hartree–Fock in quadruple zeta, MP2's correlation extrapolated from triple and quadruple zeta (both by PySCF), and Psi4's DLPNO-CCSD(T) less its local MP2 in triple zeta, with its normal cut-offs, but for a tight one on pairs and looser ones on triples. The bases are jun-cc-pV(n+d)Z for H, B to F and Al to Cl, cc-pwCVnZ for the d block, and aug-cc-pwCVnZ less its highest diffuse shell for the heavier p block, with core potentials from Cu on. The d block's outer cores and the heavier p block's d shells are correlated, and other cores are frozen. On 14 small reactions of ours, the local approximation was 0.014 eV (0.6% of their mean size) from canonical CCSD(T) on average, and at most 0.04 eV (3%), and bound every complex a little too weakly.", "charges_and_bond_orders": "Charges, Wiberg's bond orders (both in intrinsic atomic orbitals) and frontier levels are ωB97M-V's in SMD. Atoms are numbered by their lines in that point's own structure, and angles are in degrees.", "free_energies": "A free energy adds to each method's energy the zero-point and thermal terms of a rigid rotor and harmonic oscillator, with Grimme's free-rotor entropy for soft modes, at 1 mol/L. Each state is the lowest arrangement that was found for it, with no symmetry number or entropy of conformers, so values are for one bond. Changes of conformer and of hydrogen bonds, the moves of protons away from an intermediate's centre or within the reactants' and products' complexes, and a metal's uptake of water are all taken to be fast.", "barriers_and_rates": "The barrier is the largest rise in free energy along the path, from the separate reactants, their complex, or any intermediate that is reached before that rise's top. B3LYP-D4, with estimated thermal terms, judges which minima off the path are so reached. But where such a minimum seemed deep enough to raise the barrier, and its way in lay within about 30 kJ/mol of that top, ωB97M-V at 25 °C settles it for all methods. Every method's barrier is along the path that is lowest by ωB97M-V, which needn't be its own lowest. Rates are Eyring's, with no tunnelling or recrossing. The continuum is that of pure water at 25 °C at every temperature, which is a rough stand-in for a hot or concentrated bath, and its own entropy is counted in the energy. Bringing molecules together costs a gas's entropy here, so a barrier from the separate reactants probably grows too fast with temperature, by roughly 15 kJ/mol in 100 K, and these rates give no reliable activation energy."}, "known_errors": "These calculations missed their check against measurements, in every method. On 31 measured rates of molecules in water, ωB97M-V's barriers are 13 kJ/mol (17%) off on average, which is over a hundredfold in rate. It orders 49 of 53 clearly different pairs of molecules' rates rightly, but its differences are about as far off as the measured ones are large. Against 19 etch rates of Si, Ge and their compounds, each taken as one site's barrier, it's 27 kJ/mol (30%) off, and orders only 16 of 21 clear pairs rightly, so it doesn't predict selectivities. Its 22 activation energies are 30 kJ/mol (51%) too low on average. No molecule tested an oxidation, fluoride's attack on Si, or any bond of Si or Ge but Si–O, and nothing tested HfO₂, ZrO₂, a low-k film or any III–V compound but AlN. For Si–Si and Si–H bonds, ωB97M-V's barriers are 4 kJ/mol (5%) off on average against five etch rates of silicon, in baths with no oxidant. In our oxidations by peroxides, ωB97M-V is on average 14 kJ/mol (about 12% of the barrier) above CCSD(T) at 100 highest saddles whose O–O is over 1.7 Å, by up to 49, but on average level with it at 292 shorter ones. So a barrier with a long O–O is probably too high, and its choice between two mechanisms with unlike O–O lengths is unreliable. The products' complex is the lowest oxidised form that was found, which may lie further steps beyond the last saddle. In our own tests, three new searches in place of the one, with an earlier and less thorough way of following them up, moved 102 barriers by 4 kJ/mol (6%) on average, 13 of them by over 10, and by at most 26. Converging and vibrating the structures again in a triple-zeta basis on every atom moved 21 smaller cases' barriers by 1.2 kJ/mol (1.4%) on average, and by at most 4. The forces leave out the grid's response. Adding it, on a finer grid, moved 34 structures' free energies by 0.3 kJ/mol on average (0.4% of a typical barrier), and by at most 3.", "separate_reactants": {"about": "The zero of every level is the cluster alone at 1 mol/L, and the etchant together with its waters at 1 mol/L, each in the continuum.", "cluster": {"centre": "Si2", "centre's_charge": 1.04, "centre's_neighbours": [{"atoms": "Si2–H7", "group": "H, which leaves", "length_ang": 1.493, "bond_order": 0.93, "charge": -0.18}, {"atoms": "Si2–C1", "group": "CH₃", "length_ang": 1.872, "bond_order": 0.89, "charge": -0.89, "angle_from_the_leaving_atom": 110}, {"atoms": "Si2–C3", "group": "CH₃", "length_ang": 1.872, "bond_order": 0.89, "charge": -0.89, "angle_from_the_leaving_atom": 110}, {"atoms": "Si2–H8", "group": "H", "length_ang": 1.493, "bond_order": 0.93, "charge": -0.18, "angle_from_the_leaving_atom": 107}], "highest_filled_eV": -10.871, "lowest_empty_eV": 1.347}, "etchant_with_its_waters": {"molecules": "C₂H₄O₃ + 3 H₂O", "highest_filled_eV": -11.032}}, "mechanism": "oxidation in one step", "lowest_path_found": [{"point": "the reactants' complex", "molecules": "C₂H₄O₃ + SiC₂H₈ + 3 H₂O", "free_energy_at_25_C_kJ_per_mol": {"ωB97M-V": 22.3, "PBE0-D3(BJ)": 22.3, "r²SCAN-D4": 22.5, "LC-ωPBE-D3(BJ)": 22.3, "ωB97M-V in C-PCM": 33.1}, "energy_without_thermal_terms_by_ωB97M-V_kJ_per_mol": -25.0, "centre": "Si2", "centre's_charge": 1.02, "centre's_neighbours": [{"atoms": "Si2–H4", "group": "H, which leaves", "length_ang": 1.493, "bond_order": 0.93, "charge": -0.18}, {"atoms": "Si2–C1", "group": "CH₃", "length_ang": 1.871, "bond_order": 0.89, "charge": -0.88, "angle_from_the_leaving_atom": 109}, {"atoms": "Si2–C3", "group": "CH₃", "length_ang": 1.87, "bond_order": 0.89, "charge": -0.88, "angle_from_the_leaving_atom": 109}, {"atoms": "Si2–H16", "group": "H", "length_ang": 1.493, "bond_order": 0.93, "charge": -0.18, "angle_from_the_leaving_atom": 106}]}, {"point": "saddle 1", "what": "Between the two ends of its descents, Si2–O5 forms, H4–O5 forms, Si2–H4 breaks, O5–O6 breaks, H20 moves from O5 to O11 and H26 moves from O11 to O6.", "unstable_mode_per_cm": "773i", "that_mode_mostly_changes": ["H4–O5", "Si2–H4"], "free_energy_at_25_C_kJ_per_mol": {"ωB97M-V": 136.7, "PBE0-D3(BJ)": 106.9, "r²SCAN-D4": 72.8, "LC-ωPBE-D3(BJ)": 156.3, "ωB97M-V in C-PCM": 144.1}, "energy_without_thermal_terms_by_ωB97M-V_kJ_per_mol": 97.0, "centre": "Si2", "centre's_charge": 1.11, "centre's_neighbours": [{"atoms": "Si2–H4", "group": "H, which leaves", "length_ang": 1.585, "bond_order": 0.61, "charge": -0.06}, {"atoms": "Si2–C1", "group": "CH₃", "length_ang": 1.86, "bond_order": 0.9, "charge": -0.89, "angle_from_the_leaving_atom": 108}, {"atoms": "Si2–C3", "group": "CH₃", "length_ang": 1.859, "bond_order": 0.9, "charge": -0.89, "angle_from_the_leaving_atom": 107}, {"atoms": "Si2–O5", "group": "OH(O)", "length_ang": 2.937, "bond_order": 0.1, "charge": -0.43, "hydrogen_bonds_accepted": 0, "angle_from_the_leaving_atom": 9}, {"atoms": "Si2–H16", "group": "H", "length_ang": 1.488, "bond_order": 0.92, "charge": -0.15, "angle_from_the_leaving_atom": 102}], "other_changing_bonds": [{"atoms": "H4–O5", "length_ang": 1.398, "bond_order": 0.29}, {"atoms": "O5–O6", "length_ang": 1.76, "bond_order": 0.59}]}, {"point": "the products' complex", "molecules": "SiC₂H₈O + C₂H₄O₂ + 3 H₂O", "free_energy_at_25_C_kJ_per_mol": {"ωB97M-V": -414.3, "PBE0-D3(BJ)": -412.4, "r²SCAN-D4": -409.2, "LC-ωPBE-D3(BJ)": -416.4, "ωB97M-V in C-PCM": -411.9}, "energy_without_thermal_terms_by_ωB97M-V_kJ_per_mol": -471.3, "centre": "Si2", "centre's_charge": 1.42, "centre's_neighbours": [{"atoms": "Si2–H4", "group": "H(O), which leaves", "length_ang": 2.324, "bond_order": 0, "charge": 0.39}, {"atoms": "Si2–C1", "group": "CH₃", "length_ang": 1.857, "bond_order": 0.86, "charge": -0.91}, {"atoms": "Si2–C3", "group": "CH₃", "length_ang": 1.861, "bond_order": 0.84, "charge": -0.92}, {"atoms": "Si2–O5", "group": "OH", "length_ang": 1.677, "bond_order": 0.71, "charge": -0.87, "hydrogen_bonds_accepted": 2}, {"atoms": "Si2–H16", "group": "H", "length_ang": 1.491, "bond_order": 0.88, "charge": -0.21}]}], "barrier": {"at_25_C_kJ_per_mol": {"ωB97M-V": 136.7, "PBE0-D3(BJ)": 106.9, "r²SCAN-D4": 72.8, "LC-ωPBE-D3(BJ)": 156.3, "ωB97M-V in C-PCM": 144.1}, "range_over_the_methods_kJ_per_mol": 83.5, "that_range_as_percent_of_ωB97M-V's_barrier": 61, "by_ωB97M-V_it_runs": "from the separate reactants to saddle 1", "its_parts_by_ωB97M-V_kJ_per_mol": {"energy_in_a_vacuum": 108.3, "the_continuum": -11.3, "zero_point_energy": -5.0, "thermal_enthalpy": 2.8, "minus_T_times_entropy": 41.9}, "the_same_rise_by_the_structures'_B3LYP-D4_kJ_per_mol": 96.6}, "rates": [{"celsius": 25, "barrier_by_ωB97M-V_kJ_per_mol": 136.7, "log10_of_the_rate_per_second_with_1_mol_per_L_of_etchant": {"ωB97M-V": -11.2, "PBE0-D3(BJ)": -5.9, "r²SCAN-D4": 0.0, "LC-ωPBE-D3(BJ)": -14.6, "ωB97M-V in C-PCM": -12.4}, "log10_of_the_dilute_rate_constant_from_the_separate_reactants_by_ωB97M-V_L_per_mol_s": -11.2}, {"celsius": 80, "barrier_by_ωB97M-V_kJ_per_mol": 145.1, "log10_of_the_rate_per_second_with_1_mol_per_L_of_etchant": {"ωB97M-V": -8.6, "PBE0-D3(BJ)": -4.2, "r²SCAN-D4": 0.8, "LC-ωPBE-D3(BJ)": -11.5, "ωB97M-V in C-PCM": -9.7}}], "net_reaction": {"about": "That bond's reaction with the neutral reagent, between separate molecules in the continuum with no explicit water, each at 1 mol/L but for water, which is pure. The path's own products may differ from these, as by taking up water. Against eight measured equilibria, ωB97M-V's net reactions are 28 kJ/mol (109%) too favourable for the four in which HF replaces a borate's OH, and 6 (47%) off on average for the rest.", "smiles": "CC(=O)OO + C[SiH2]C >> CC(=O)O + C[SiH](C)O", "free_energy_at_25_C_kJ_per_mol": {"ωB97M-V": -434.2, "PBE0-D3(BJ)": -424.6, "r²SCAN-D4": -420.7, "LC-ωPBE-D3(BJ)": -435.3, "CCSD(T)": -442.4, "ωB97M-V in C-PCM": -429.1}, "energy_without_thermal_terms_by_ωB97M-V_kJ_per_mol": -441.7}, "other_saddles_or_held_points": {"about": "These are the structures' own B3LYP-D4 energies, with no thermal terms, above the reactants' complex. None is on the paths above.", "list": [{"between": ["the reactants' complex", "the products' complex"], "is_a_saddle": true, "energy_kJ_per_mol": 102.4, "changing_bonds_ang": ["Si–H 1.57", "Si–O 1.93", "H–O 1.73", "O–O 1.67", "O–H 1.46", "O–H 1.06"]}]}, "starts_in_the_search": 10652, "doubts": ["Some of these results are doubtful; see the notes after them."], "series": ["Si–H, with H or CH₃ on the centre, in which what changes is the number of CH₃ groups on the centre", "SiH(CH₃)₂–H with each etchant"], "structures_ang": {"the separate cluster": ["C -1.147 -0.919 -0.594", "Si -0.358 0.607 0.149", "C 1.472 0.369 0.459", "H -1.038 -1.781 0.085", "H -2.223 -0.763 -0.779", "H -0.668 -1.176 -1.553", "H -0.563 1.769 -0.764", "H -1.041 0.948 1.431", "H 1.641 -0.469 1.155", "H 1.925 1.274 0.895", "H 1.999 0.141 -0.483"], "the reactants' complex": ["C 0.155 1.308 -2.489", "Si 1.744 0.737 -1.683", "C 1.607 0.633 0.179", "H 2.849 1.671 -2.049", "O -1.682 -1.028 2.153", "O -1.402 0.373 2.204", "C -1.731 1.018 1.065", "C -1.515 2.492 1.209", "O -2.161 0.458 0.076", "O 0.682 -2.099 2.396", "O 1.030 -2.968 -0.143", "O -1.327 -1.968 -1.093", "H -0.176 2.266 -2.056", "H -0.646 0.569 -2.334", "H 0.290 1.448 -3.574", "H 2.126 -0.601 -2.224", "H 1.344 1.614 0.606", "H 0.828 -0.087 0.467", "H 2.558 0.304 0.628", "H 0.665 -2.871 2.982", "H -1.004 2.858 0.308", "H -0.936 2.738 2.108", "H -2.503 2.976 1.267", "H 0.884 -2.455 1.489", "H -0.755 -1.430 2.267", "H 1.760 -2.522 -0.598", "H 0.207 -2.585 -0.541", "H -1.616 -1.168 -0.604", "H -1.273 -1.682 -2.018"], "saddle 1": ["C -1.195 2.041 1.828", "Si -2.027 0.390 1.622", "C -1.811 -0.778 3.052", "H -1.398 -0.306 0.345", "O -0.539 -1.084 -0.437", "O 0.510 -2.075 -1.444", "C 0.725 -1.542 -2.613", "C 1.507 -2.453 -3.537", "O 0.337 -0.430 -2.979", "O 2.131 1.911 0.139", "O 1.456 -0.497 1.167", "O 0.120 1.996 -1.707", "H -1.316 2.664 0.929", "H -0.120 1.913 2.028", "H -1.647 2.572 2.684", "H -3.453 0.528 1.221", "H -0.743 -0.931 3.271", "H -2.274 -1.754 2.841", "H -2.292 -0.353 3.951", "H 0.242 -0.890 0.188", "H 2.285 -1.862 -4.042", "H 0.810 -2.833 -4.301", "H 1.956 -3.302 -3.006", "H 1.396 2.006 -0.521", "H 1.985 2.620 0.783", "H 2.201 -1.104 1.044", "H 1.772 0.384 0.833", "H 0.111 1.086 -2.088", "H -0.730 2.085 -1.251"], "the products' complex": ["C -1.862 2.248 1.886", "Si -1.945 0.553 1.132", "C -1.645 -0.814 2.359", "H -0.587 -0.334 -0.531", "O -0.754 0.520 -0.048", "O 1.907 -2.090 -0.729", "C 0.782 -2.475 -1.292", "C 0.851 -3.840 -1.912", "O -0.241 -1.786 -1.307", "O 2.742 2.123 -1.436", "O 1.963 0.230 0.404", "O 0.045 2.573 -1.694", "H -2.007 3.029 1.121", "H -0.883 2.411 2.365", "H -2.645 2.369 2.653", "H -3.264 0.345 0.469", "H -1.639 -1.797 1.859", "H -2.435 -0.826 3.128", "H -0.674 -0.678 2.863", "H 1.012 0.477 0.427", "H 1.061 -4.582 -1.126", "H 1.684 -3.879 -2.630", "H -0.093 -4.086 -2.413", "H 1.798 2.396 -1.562", "H 3.179 2.897 -1.049", "H 1.871 -1.155 -0.305", "H 2.359 0.889 -0.219", "H -0.300 1.873 -1.089", "H -0.280 3.408 -1.324"]}, "notes_on_the_results": {"doubts": ["The structures' own method gives a barrier 40 kJ/mol lower, so ωB97M-V's own saddle may lie elsewhere."]}, "run_times": ["search by a learned potential (OrbMol-v2) plus a model of solvation, 2 runs (29 atoms): 356 to 819 s each on 32 vCPUs (AMD EPYC, Intel Xeon).", "convergence of saddles, with the descents to their ends, by B3LYP-D4 in C-PCM water, in PySCF, 2 runs (29 atoms): 814 to 893 s each on 8 vCPUs (AMD EPYC).", "relaxation of the lowest candidates by B3LYP-D4 in C-PCM water, in PySCF, 2 runs (29 atoms): 461 to 557 s each on 8 vCPUs (AMD EPYC).", "vibrations by B3LYP-D4 in C-PCM water, in PySCF, 5 runs (18 to 29 atoms): 214 to 1,489 s each on 16 vCPUs (AMD EPYC, Intel Xeon).", "def2-TZVPD single points in PySCF, in four functionals in SMD water, and in ωB97M-V also in C-PCM and a vacuum, 9 runs (8 to 29 atoms): 44 to 1,362 s each on 4 vCPUs (AMD EPYC, Intel Xeon).", "search by a learned potential (OrbMol-v2) plus a model of solvation, 4 runs (11 to 18 atoms): 17 to 634 s each on 16 vCPUs (AMD EPYC).", "relaxation of the lowest candidates by B3LYP-D4 in C-PCM water, in PySCF, 5 runs (8 to 18 atoms): 16 to 246 s each on 4 vCPUs (AMD EPYC, Intel Xeon).", "vibrations by B3LYP-D4 in C-PCM water, in PySCF, 4 runs (8 to 12 atoms): 50 to 147 s each on 4 vCPUs (AMD EPYC).", "search by a learned potential (OrbMol-v2) plus a model of solvation, 2 runs (8 to 9 atoms): 22 to 279 s each on 4 vCPUs (AMD EPYC)."]}